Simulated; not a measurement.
{"formula": "ZnIn3AsTe4", "space_group": "P1", "property": "refractive index and optical absorption", "method": {"name": "r²SCAN+rVV10 by independent particles, moved to HSE06's gap, without excitons, local fields, phonons or spin–orbit coupling", "program": "dft", "known_error": "In our tests on 54 crystals with direct gaps over 1.2 eV, it missed the refractive index measured below the gap by 3% on average, while Abbe numbers were about a quarter too high, and absorption near the edge was often only half the measured."}, "notes": ["The onsets share the error of HSE06's gap. In our tests on 150 semiconductors to which it gave 1 to 4 eV, HSE06 missed the measured gap by 0.3 eV on average, and was up to about 1 eV too narrow in ionic ones.", "The remaining notes are on the crystal's structure and ground state.", "Without spin–orbit coupling, a narrow gap in r²SCAN+rVV10 of a compound of Sb, Te, Hg or Tl can be too wide as well as too narrow.", "With spin–orbit coupling a gap in r²SCAN+rVV10 is usually too narrow, so it needn't be nearer the real one than the gap without."], "caution": "Some of these results are doubtful; see the notes after them.", "values": {"refractive_index_at_long_wavelengths": 3.03, "electronic_permittivity": 9.16, "refractive_index_at_589_nm": 3.59, "refractive_index_at_589_nm_by_polarisation": {"nearly perpendicular to the ab plane": 3.55, "at 11° from a": 3.59, "at 15° from b": 3.63}, "birefringence_at_long_wavelengths": 0.045, "birefringence_at_589_nm": 0.083, "abbe_number": null, "onset_of_direct_absorption_at_1_per_μm_eV": 1.53, "onset_above_band_gap_eV": 0.07, "onset_of_direct_absorption_at_10_per_μm_eV": 2.4, "direct_absorption_at_589_nm_per_μm": 5.5, "efficiency_of_an_ideal_solar_cell_0.5_μm_thick_by_direct_absorption_percent": 29.7}, "structure": {"cell": {"a": 6.144, "b": 7.514, "c": 7.537, "alpha": 80.52, "beta": 65.92, "gamma": 65.89}, "sites": [["Zn", "1a", 0, 0, 0], ["In", "1a", 0.2187, 0.3897, 0.1859], ["In", "1a", 0.6089, 0.192, 0.6133], ["In", "1a", 0.7928, 0.5871, 0.8097], ["As", "1a", 0.6764, 0.2766, 0.9063], ["Te", "1a", 0.085, 0.062, 0.2972], ["Te", "1a", 0.2682, 0.5254, 0.493], ["Te", "1a", 0.4283, 0.8893, 0.685], ["Te", "1a", 0.8185, 0.7157, 0.127]], "relaxed_in": "r²SCAN+rVV10", "starting_structure": "a guess, made by putting other elements into another crystal's structure, and relaxing or resizing it with learned potentials"}, "ground_state": {"method": "r²SCAN+rVV10", "program": "dft", "energy_above_hull_meV_per_atom": 1, "magnetic_order": "none"}, "notes_on_the_results": {"notes": ["Every transition is moved up by 0.34 eV, which makes the least direct gap 1.47 eV, as in HSE06. That is also its band gap.", "The transition across r²SCAN+rVV10's least direct gap, at Γ, is allowed: its Kane energy 2|p|²/m is 7.41 eV, as a mean over polarisations. That is summed over the 2 transitions within about 0.03 eV of the lowest. Another strong transition lies only 0.06 eV higher, and isn't counted.", "The polarisations' onsets lie close together: their spread, from where one reaches 1 per μm to where all do, is 0.05 eV.", "Up to 8 eV, the mean ε₂, smoothed, has peaks of 11 at 2.8 eV and 16 at 4.6 eV.", "Light of 589 nm lies above the direct gap, so the index there is the real part of a complex one, which we haven't tested and which can change fast with the wavelength. The mean index rises by 0.6587 from 656 to 486 nm, for an Abbe number of 3.9, which doesn't count, since the crystal absorbs at or near those wavelengths.", "Sunlight (AM1.5G) offers 30.2 mA/cm² above the band gap of 1.47 eV, of which a film 500 nm thick on a mirror, with no reflection at its front, absorbs 27.7. With only the radiative loss of a perfect absorber with that gap, a film's efficiency would be 29.7%.", "Spin–orbit coupling, which is left out, narrows the least direct gap by 0.28 eV, and may move the onsets by as much. The absorption at 589 nm could then be much stronger."]}, "run_times": {"this_property": ["HSE06 single point with band energies (9 atoms, 80 k-points, bands at 4 k-points): 54 s on 32 vCPUs (AMD EPYC).", "r²SCAN+rVV10 single point with independent-particle optics, 2 runs (9 atoms, 80 k-points): 30 s (1 k-point for the optics, 16 empty bands) and 5.7 min (51 empty bands) on 16 vCPUs (AMD EPYC).", "Together these used 2.1 vCPU-hours."]}}